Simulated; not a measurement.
{"formula": "ScNb3Fe8", "space_group": "R3m", "property": "magnetocrystalline anisotropy and orbital moments", "method": {"name": "r²SCAN with spin–orbit coupling, in the projected form, by second variation, summed by tetrahedra, without the spins' canting", "program": "dft", "known_error": "On 20 ferromagnetic metals in our tests, given their measured structures and orders, it had the measured easy direction for 16 and the anisotropy constant within a factor of two for 10, but another order can reverse its sign. r²SCAN has no unique form for spins that can tilt. On 60 random magnets with small cells, in the DFT code but with smearing, older PAW data and coarser k-meshes, the spin–orbit part in its multicollinear form, which we trust less, differed from the projected form's by a median of 21%, and had the other sign for 6."}, "notes": ["The anisotropy is for 0 K, and includes the dipolar energy. We haven't tested the orbital moments against measurements.", "An element's sites are numbered as they come in the structure.", "The remaining notes are on the crystal's structure and ground state.", "r²SCAN puts the magnetic metals Cr, Fe and Co too low in energy beside many of their compounds, so one that has been made can seem unstable, most of all where that element is among its competing phases.", "r²SCAN can give a metal moments that are too large, or that the real one lacks, and can choose the wrong order."], "structure": {"cell": {"a": 4.896, "c": 24.045}, "sites": [["Sc", "3a", 0, 0, 0], ["Nb", "3a", 0, 0, 0.126], ["Nb", "3a", 0, 0, 0.4989], ["Nb", "3a", 0, 0, 0.6233], ["Fe", "3a", 0, 0, 0.3122], ["Fe", "3a", 0, 0, 0.8123], ["Fe", "9b", 0.1664, 0.8336, 0.3957], ["Fe", "9b", 0.1667, 0.8333, 0.8953]], "relaxed_in": "r²SCAN", "starting_structure": "a calculated one from the Alexandria database"}, "values": {"anisotropy_constant_MJ_per_m3": -0.7, "anisotropy_energy_meV_per_magnetic_atom": -0.091, "easy_plane_at_right_angles_to": "c", "direction_is_clear_of_the_k_point_error": true, "field_that_turns_it_out_of_the_plane_T": 1.6, "spin_magnetisation_T": 1.13, "orbital_moments_μB": {"spins along c": {"Sc": -0.003, "Nb1": 0.006, "Nb2": 0.012, "Nb3": -0.012, "Fe1": 0.042, "Fe2": 0.045, "Fe3": 0.042, "Fe4": 0.043}, "spins along a": {"Sc": -0.001, "Nb1": -0.001, "Nb2": 0.004, "Nb3": -0.011, "Fe1": 0.044, "Fe2": 0.04, "Fe3": 0.043, "Fe4": 0.044}}}, "ground_state": {"method": "r²SCAN", "program": "dft", "energy_above_hull_meV_per_atom": 8, "magnetic_order": "ferrimagnetic"}, "notes_on_the_results": {"notes": ["Spin–orbit coupling is added to the collinear state by second variation. In r²SCAN the spin moments within atomic spheres are Sc −0.49, Nb1 −0.34, Nb2 −0.12, Nb3 −0.88, Fe1 2.40, Fe2 2.57, Fe3 2.50, Fe4 2.50 μB. The magnetic atoms are taken to be those of Fe1, Fe2, Fe3 and Fe4.", "The spins lie in the plane at right angles to c. Along c they cost 0.091 meV per magnetic atom more, so K = −0.70 MJ/m³, to within about 0.11 from the k-points and how they are summed.", "In meV per magnetic atom, the energy along a less that along c is made of −0.061 from spin–orbit coupling in second variation with smearing, −0.030 from removing the smearing and +0.000 from the dipolar fields between the atoms (without a sample's shape). Half the change in each element's spin–orbit energy is Sc −0.002, Nb −0.037, Fe −0.021. That splits what two elements cause together equally between them, and would add up to the first part if second order were exact.", "Orbital moments are means over a site's atoms, projected on orthogonalised (Löwdin) atomic orbitals, in second variation, and positive where parallel to the atom's spin.", "As a magnet it has no easy axis, and so no magnetic hardness.", "The dipolar part is summed over the spin density of the run without spin–orbit coupling. It leaves out each atom's field on itself, taking an atom to be all the points that lie nearest to it.", "In its projected form, r²SCAN sees the spin density only along the direction that is being tested, so a tilt of the spins away from that direction has no exchange field. Symmetry lets the spins cant when they lie along some of these directions. The projected form leaves out the energy of that canting, which can exceed the whole anisotropy, and reverse its sign.", "The finest k-mesh has 6,912 points. The directions' energies are summed on it by tetrahedra, which have no smearing but converge more slowly with the k-mesh. The density, the spin and orbital moments and the elements' shares have a Gaussian smearing of 0.1 eV. The PAW data and the cutoff, of 561 eV, are the defaults of the DFT code."]}, "run_times": {"this_property": ["r²SCAN single point (12 atoms, 256 k-points, spin-polarised): 69 s on 8 vCPUs (Intel Xeon).", "NumPy and SciPy, dipolar sum over the spin density: 9 s on 8 vCPUs (Intel Xeon).", "r²SCAN single point with force-theorem magnetic anisotropy, continued from the converged state, 2 runs (12 atoms, 256 k-points, spin-polarised): 8.6 min (2,048-point k-mesh for the non-self-consistent bands) and 19 min (6,912-point k-mesh for the non-self-consistent bands) on 8 vCPUs (Intel Xeon).", "Together these used 3.9 vCPU-hours."]}}